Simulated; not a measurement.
{"formula": "SrNiIn4", "space_group": "Cmcm", "property": "electric field gradients and quadrupole couplings", "method": {"name": "r²SCAN", "program": "our DFT code", "known_error": "In our tests on 74 crystals, 83 quadrupole couplings of various elements lay typically 10% from the measured ones, and within 25% four times in five, though small ones can be far off."}, "notes": ["The gradients are for atoms at rest. Vzz is the tensor's principal value of largest size. A coupling is the size of eQVzz/h, for the isotope's tabulated quadrupole moment Q (Stone, IAEA, INDC(NDS)-0833, 2021). A site's number counts its element's sites in the structure's order.", "Spin–orbit coupling is left out, which can move the gradients at and beside In. In our tests it moved some heavy elements' by next to nothing, and Bi's in Bi₂Se₃ by over half.", "The gradient at Ni is less sure than the known error says. In our repeats of gradients over 0.3 × 10²¹ V/m² that passed our other checks, our DFT code's and VASP's sizes differed by over a quarter at 17 of 48 sites of Ni and 12 of 44 of Ir, against 4% of all others."], "caution": "Some of these results are doubtful; see the notes after them.", "structure": {"cell": {"a": 4.488, "b": 17.168, "c": 7.316}, "sites": [["Sr", "4c", 0, 0.3797, 0.25], ["Ni", "4c", 0, 0.7256, 0.25], ["In", "4a", 0, 0, 0], ["In", "4c", 0, 0.5769, 0.25], ["In", "8f", 0, 0.1906, 0.0502]], "relaxed_in": "r²SCAN", "starting_structure": "a calculated one from the Materials Project"}, "values": {"sites": {"Sr": {"Vzz_1e21_V_per_m2": 3.36, "asymmetry": 0.35, "isotope": "87Sr", "quadrupole_coupling_size_MHz": 24.8, "highest_NQR_line_MHz": 4.09}, "Ni": {"Vzz_1e21_V_per_m2": -1.14, "asymmetry": 0.19, "isotope": "61Ni", "quadrupole_coupling_size_MHz": 4.46, "highest_NQR_line_MHz": 2.24}, "In1": {"Vzz_1e21_V_per_m2": -6.09, "asymmetry": 0.97, "isotope": "115In", "quadrupole_coupling_size_MHz": 114, "highest_NQR_line_MHz": 17.4}, "In2": {"Vzz_1e21_V_per_m2": -15.4, "asymmetry": 0.14, "Vzz_axis": "along b (towards a neighbouring Ni)", "isotope": "115In", "quadrupole_coupling_size_MHz": 287, "highest_NQR_line_MHz": 47.7}, "In3": {"Vzz_1e21_V_per_m2": 9.98, "asymmetry": 0.85, "Vzz_axis": "along b", "isotope": "115In", "quadrupole_coupling_size_MHz": 186, "highest_NQR_line_MHz": 29.2}}}, "ground_state": {"method": "r²SCAN", "program": "our DFT code", "energy_above_hull_meV_per_atom": 16, "magnetic_order": "none"}, "notes_on_the_results": {"notes": ["By Löwdin's projections, In1's p orbital along the axis of Vzz holds 0.71 electrons, and the two across it 0.61 each on average; In2's p orbital along the axis of Vzz holds 0.77 electrons, and the two across it 0.59 each on average; In3's p orbital along the axis of Vzz holds 0.64 electrons, and the two across it 0.76 each on average. These counts move charge from anions to cations, so they compare only between sites with like neighbours, and to about 0.03 electron. In our tests an imbalance of under 0.2 electron followed the gradient poorly.", "At Sr and Ni, a coarser mesh of k-points may change the gradient by up to a quarter, or by 0.04 × 10²¹ V/m² where it is small.", "Where the asymmetry is near 1, Vzz's sign and axis say little."]}, "run_times": {"this_property": ["Our DFT code, r²SCAN single point with electric field gradients, 2 runs (12 atoms): 12 s (360 k-points) and 15 s (756 k-points) on 16 vCPUs (AMD EPYC).", "Our DFT code, r²SCAN single point (12 atoms, 360 k-points): 16 s on 16 vCPUs (AMD EPYC).", "Together these used 11 vCPU-minutes."]}}